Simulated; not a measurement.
{"formula": "Nb2Co2Ga", "space_group": "Immm", "property": "relaxed structure and formation energy", "method": {"name": "r²SCAN", "program": "dft", "known_error": "On alloys and other crystals with few anions or none in our tests, it missed measured formation enthalpies by 0.05 eV per atom and volumes by 1.5% on average. Its competing phases and elements may have used any of our builds. Put on one zero, their energies agreed within 0.13 meV per atom in nine of ten, but about one magnetic run in fifty ended in another state."}, "notes": ["A learned potential took the relaxation's first steps, and DFT finished it. No distortion of lower symmetry was looked for, except any that an order of spins or orbitals brings, so the crystal may be unstable against one.", "The hull is built from a list of measured and predicted phases of these elements, in the same method. Most of those were relaxed by a learned potential and then loosely by DFT, which in a few left the potential's cell as it was.", "In our tests the cohesive energies of 22 transition metals missed by 0.4 eV per atom on average, and a compound carries its elements' errors in proportion.", "The states at the Fermi level are averaged over about 0.1 eV.", "The formation energy is relative to bcc Nb, ferromagnetic fcc Co (lower in r²SCAN than its usual form) and α-Ga.", "Our list of phases has no other structure of this formula, so none was compared.", "r²SCAN puts the magnetic metals Cr, Fe and Co too low in energy beside many of their compounds, so one that has been made can seem unstable, most of all where that element is among its competing phases. In our tests, the formation energies of CoSb, Co₂P, Zr₂Co, HfCo₂, FeGe, FeSi and Cr₃Si lay about 0.1 to 0.2 eV per atom above measured ones, but those of Pt's alloys with Cr or Fe (CrPt₃, FePt, FePt₃ and Fe₃Pt) lay about as far below."], "structure": {"cell": {"a": 3.887, "b": 4.982, "c": 7.309}, "sites": [["Nb", "4i", 0, 0, 0.2954], ["Co", "4g", 0, 0.2706, 0], ["Ga", "2b", 0, 0.5, 0.5]], "relaxed_in": "r²SCAN", "before_relaxation": {"source": "a calculated one from the Alexandria database", "space_group": "Immm", "cell": {"a": 3.914, "b": 5.028, "c": 7.376}, "sites": [["Nb", "4i", 0, 0, 0.2964], ["Co", "4g", 0, 0.2714, 0], ["Ga", "2b", 0, 0.5, 0.5]]}}, "values": {"formation_energy_eV_per_atom": -0.147, "energy_above_hull_meV_per_atom": 149, "cohesive_energy_eV_per_atom": 5.18, "band_gap_eV": 0.0, "states_at_fermi_level_per_eV_per_atom": 0.87, "unenhanced_sommerfeld_coefficient_mJ_per_K2_per_mol_of_atoms": 2.04, "density_g_per_cm3": 8.76, "volume_Å3_per_atom": 14.16, "magnetic_order": "none", "dimensions_of_bonding": 3, "is_polar": false, "nearest_neighbours_Å": {"Co–Co": 2.29, "Co–Ga": 2.37, "Nb–Co": 2.55}, "neighbours": {"Nb": "6 Co (2 at 2.55 and 4 at 2.71 Å), 4 Ga at 2.91 Å and 5 Nb (1 at 2.99 and 4 at 3.23 Å)", "Co": "2 Co at 2.29 and 2.70 Å, 2 Ga at 2.37 Å and 6 Nb (2 at 2.55 and 4 at 2.71 Å)", "Ga": "4 Co at 2.37 Å and 8 Nb at 2.91 Å [distorted icosahedron]"}, "shortest_distances_of_other_pairs_Å": {"Ga–Ga": 3.89}, "lowest_mixture_of_other_formulas": [{"formula": "Co2NbGa", "space_group": "Fm-3m", "share_of_atoms": 0.48, "formation_energy_eV_per_atom": -0.344, "structure_is_from": "the Materials Project"}, {"formula": "NbCo", "space_group": "Pm-3m", "share_of_atoms": 0.32, "formation_energy_eV_per_atom": -0.127, "structure_is_from": "the Materials Project"}, {"formula": "Nb3Ga2", "space_group": "P4/mbm", "share_of_atoms": 0.2, "formation_energy_eV_per_atom": -0.449, "structure_is_from": "the Materials Project"}], "energy_above_that_mixture_meV_per_atom": 149}, "notes_on_the_results": {"notes": ["No lower state came from starting with parallel or opposed spins."]}, "run_times": {"relaxation_and_ground_state": ["The learned potential PET-OMat, first guess at the structure, which DFT may not use (5 atoms): 9 s on 4 vCPUs (AMD EPYC).", "r²SCAN single point, 9 runs: from 7 s (5 atoms, 600 k-points, light settings) to 34 s (10 atoms, 300 k-points, spin-polarised, light settings) on 4 vCPUs, summing to 2.6 min.", "r²SCAN single point, 2 runs (10 atoms, 300 k-points, spin-polarised, light settings): 13 to 14 s each on 16 vCPUs (AMD EPYC).", "r²SCAN relaxation (5 atoms, 576 k-points, 6 steps): 15 s on 4 vCPUs (AMD EPYC).", "r²SCAN single point with band energies (5 atoms, 600 k-points, bands at 514 k-points): 17 s on 4 vCPUs (AMD EPYC).", "Together these used 20 vCPU-minutes."]}}